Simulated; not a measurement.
{"formula": "C16H15BrN2O", "space_group": "P-1", "property": "refractive index and optical absorption", "method": {"name": "r²SCAN+rVV10 by independent particles, moved to HSE06's gap, without excitons, local fields, phonons or spin–orbit coupling", "program": "dft", "known_error": "In our tests on three crystals of molecules or rare-gas atoms the refractive index was 6 to 9% too high, partly because their relaxed cells are denser than the measured ones."}, "notes": ["Local fields, which are strong in a molecule or a molecular ion, would lower the index most along its bonds, and can halve the birefringence, though they hardly changed a carbonate's.", "The onsets rest on HSE06's gap, which is too narrow in such crystals, and leave out excitons, which lower a real edge and so take back much of that error, or reverse it. In our two tests, that gap lay 0.3 and 0.4 eV above the measured edge of absorption.", "Coordinates of k are in the reciprocal axes of the conventional cell.", "The remaining notes are on the crystal's structure and ground state.", "In a crystal of molecules, the gap in r²SCAN+rVV10 was typically 35 to 45% narrower than by G₀W₀ in our tests."], "caution": "Some of these results are doubtful; see the notes after them.", "values": {"refractive_index_at_long_wavelengths": 1.78, "electronic_permittivity": 3.17, "refractive_index_at_589_nm": 1.83, "refractive_index_at_589_nm_by_polarisation": {"at 31° from b": 1.66, "at 35° from a": 1.82, "at 46° from c": 2.0}, "birefringence_at_long_wavelengths": 0.29, "birefringence_at_589_nm": 0.334, "abbe_number": 19, "onset_of_direct_absorption_at_1_per_μm_eV": 3.7, "onset_above_band_gap_eV": 0.08, "onset_of_direct_absorption_at_10_per_μm_eV": 3.77, "direct_absorption_at_589_nm_per_μm": 0, "efficiency_of_an_ideal_solar_cell_0.5_μm_thick_by_direct_absorption_percent": 0.6}, "structure": {"cell": {"a": 6.8, "b": 9.729, "c": 11.408, "alpha": 66.68, "beta": 89.29, "gamma": 87.15}, "sites": [["C", "2i", -0.0104, 0.0478, 0.2992], ["C", "2i", 0.017, 0.2882, 0.4577], ["C", "2i", 0.0284, 0.1039, 0.6714], ["C", "2i", 0.0191, 0.4776, 0.2349], ["C", "2i", 0.0562, 0.8308, 0.2502], ["C", "2i", 0.0941, 0.1345, 0.1919], ["C", "2i", 0.1145, 0.551, 0.1208], ["C", "2i", 0.1231, 0.379, 0.3425], ["C", "2i", 0.1593, 0.9163, 0.142], ["C", "2i", 0.1783, 0.0669, 0.1155], ["C", "2i", 0.3174, 0.5234, 0.114], ["C", "2i", 0.3279, 0.3528, 0.336], ["C", "2i", 0.3444, 0.2143, 0.567], ["C", "2i", 0.373, 0.3393, 0.6138], ["C", "2i", 0.4236, 0.426, 0.2191], ["C", "2i", 0.4492, 0.0692, 0.6553], ["H", "2i", 0.0444, 0.7121, 0.2744], ["H", "2i", 0.0333, 0.6278, 0.0379], ["H", "2i", 0.0762, 0.9022, 0.639], ["H", "2i", 0.1383, 0.5057, 0.7567], ["H", "2i", 0.1127, 0.2519, 0.17], ["H", "2i", 0.2256, 0.8655, 0.081], ["H", "2i", 0.3041, 0.4457, 0.5489], ["H", "2i", 0.3085, 0.3101, 0.7081], ["H", "2i", 0.4047, 0.0387, 0.7542], ["H", "2i", 0.3931, 0.5799, 0.0248], ["H", "2i", 0.4224, 0.978, 0.6257], ["H", "2i", 0.3932, 0.9133, 0.351], ["H", "2i", 0.4195, 0.5962, 0.7869], ["H", "2i", 0.4248, 0.7446, 0.5613], ["H", "2i", 0.5303, 0.3529, 0.6211], ["O", "2i", 0.1652, 0.7111, 0.5385], ["N", "2i", 0.1298, 0.1938, 0.5583], ["N", "2i", 0.4258, 0.2518, 0.4399], ["Br", "2i", 0.3329, 0.1836, 0.9745]], "relaxed_in": "r²SCAN+rVV10", "starting_structure": "a measured one from the Crystallography Open Database"}, "ground_state": {"method": "r²SCAN+rVV10", "program": "dft", "energy_above_hull_meV_per_atom": 202, "magnetic_order": "none"}, "notes_on_the_results": {"notes": ["Every transition is moved up by 0.77 eV, which makes the least direct gap 3.66 eV, as in HSE06. The band gap in HSE06 is 3.62 eV, and without phonons nothing is absorbed between the two.", "The transition across r²SCAN+rVV10's least direct gap, at a point near k = (0.18, 0.58, 0.31), is weak: its Kane energy 2|p|²/m is 0.02 eV, as a mean over polarisations. The first transition at that point whose mean Kane energy is 1 eV or more lies 1.31 eV higher.", "Some polarisation reaches 1 per μm at 3.67 eV, but from 4.02 to 4.26 eV none does, and only at 4.39 eV do they all. The first polarisation lies at 33° from a and the last at 16° from a, 36° apart. In between, the strongest absorption falls back to 0.00 per μm, at 4.15 eV.", "Up to 11 eV, the mean ε₂, smoothed by 0.1 eV, has peaks of 1.7 at 3.8 eV, 4.4 at 5.4 eV, 4.3 at 6.3 eV and 1.7 at 9.3 eV.", "A weaker band lies below the main absorption, and the onset at 1 per μm may be either's."]}, "run_times": {"this_property": ["HSE06 single point with band energies (70 atoms, 18 k-points, bands at 9 k-points): 88 s on 32 vCPUs (Intel Xeon).", "r²SCAN+rVV10 single point with independent-particle optics (70 atoms, 30 k-points, 270 bands, k·p interpolation between the k-points): 1.7 min on 16 vCPUs (Intel Xeon).", "r²SCAN+rVV10 single point with independent-particle optics (70 atoms, 30 k-points, 1 k-point for the optics, 98 empty bands): 52 s on 16 vCPUs (Intel Xeon).", "Together these used 87 vCPU-minutes."]}}